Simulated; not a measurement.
{"formula": "SrRh2P2", "space_group": "I4/mmm", "property": "surface energy and work function", "of": {"face": "(1 0 3)", "termination": "Rh, with P at 0.50 Å beneath it as cut"}, "method": {"name": "r²SCAN on a slab", "program": "dft", "known_error": "In our r²SCAN tests, work functions were 0.2 eV too low on average and up to 0.7 (37 faces of 16 crystals), and five elements' mean surface energies within 21% of measurement; compounds' are untested."}, "notes": ["Those differ slightly, which adds to the error of any difference between the runs, and can by itself fail a check.", "The surface stress is rough: in our test on one face of a metal, it went from 0.8 to 1.9 N/m with the mesh and the thickness.", "The cut breaks 12.1 Sr–P (3.26 Å), 6.1 Rh–P (2.35 Å) and 6.1 Rh–Rh (2.78 Å) bonds per nm², for the two new faces together.", "The slab is bare and stoichiometric. A learned potential (PET-OMat) chose its cut and starting positions, from which r²SCAN relaxed it. A reconstruction may have been missed, and no other thickness was tried.", "The remaining notes are on the crystal's structure and ground state.", "A real form can lie above another if it is made at high pressure or temperature. DFT can also misrank two forms, as r²SCAN puts rutile above anatase, and hcp Co above bcc."], "structure": {"cell": {"a": 3.927, "c": 11.966}, "sites": [["Sr", "2a", 0, 0, 0], ["Rh", "4d", 0, 0.5, 0.25], ["P", "4e", 0, 0, 0.3574]], "relaxed_in": "r²SCAN", "starting_structure": "a calculated one from the Materials Project", "slab": {"atoms": 30, "thickness_A": 16.8, "surface_cell": {"a": 3.93, "b": 8.62, "gamma": 103.2}}}, "values": {"surface_energy_J_per_m2": 0.8, "work_function_eV": 3.93, "tensile_surface_stress_averaged_over_directions_N_per_m": 0.4, "outer_atoms_move_out_from_slab_middle_A": {"Rh": -0.36}}, "ground_state": {"method": "r²SCAN", "program": "dft", "energy_above_hull_meV_per_atom": 50, "magnetic_order": "none"}, "notes_on_the_results": {"notes": ["The remaining notes are on the crystal's structure and ground state.", "The crystal lies 50 meV per atom above another structure of this formula, one built by analogy with a form of SrIr₂P₂, in space group P3_221."]}, "run_times": {"this_property": ["The learned potential PET-OMat, first guess at the structure, which DFT may not use (5 atoms): 7 s on 4 vCPUs (Intel Xeon).", "The learned potential PET-OMat, screening and relaxations of candidate slabs, 3 runs (at most 112 atoms): from 36 s (1 face) to 3.2 min (12 faces) on 16 vCPUs (AMD EPYC), summing to 4.5 min.", "r²SCAN relaxation in a fixed cell, 5 runs (cell with vacuum): from 18 s (15 atoms, 100 k-points, 4 steps) to 82 s (30 atoms, 50 k-points, 4 steps) on 16 vCPUs (AMD EPYC), summing to 4.1 min.", "r²SCAN single point, 4 runs: from 37 s (5 atoms, 2,156 k-points) to 72 s (5 atoms, 2,268 k-points) on 4 vCPUs (AMD EPYC), summing to 3.9 min.", "r²SCAN single point, 5 runs: from 25 s (10 atoms, 1,100 k-points) to 92 s (40 atoms, 63 k-points, cell with vacuum) on 16 vCPUs (AMD EPYC), summing to 4.8 min.", "r²SCAN single point (30 atoms, 100 k-points, cell with vacuum): 91 s on 16 vCPUs (AMD EPYC).", "Together these used 4.2 vCPU-hours.", "These runs were for 5 cuts of its faces together."]}}